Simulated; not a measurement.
{"formula": "CrO3", "space_group": "Ama2", "property": "surface energy and band edges", "of": {"face": "(0 3 1)", "terminations": ["O, with Cr (out of CrO2) at 1.55 Å and 2 O at 2.01 Å beneath it as cut", "2 O (out of CrO2), with Cr at 0.92 Å and O at 1.71 Å beneath it as cut"]}, "method": {"name": "r²SCAN+rVV10 on a slab", "program": "dft"}, "notes": ["The cut isn't flat, but goes round some atoms.", "The cut breaks no bond between nearest neighbours.", "The slab's two sides differ, so its energy and stress are their means, and any pair of numbers is in the order of the terminations.", "The slab is bare and stoichiometric. A learned potential (PET-OMat) chose its cut.", "The remaining notes are on the crystal's structure and ground state.", "The gap in r²SCAN+rVV10 is typically 20 to 30% too narrow, by our tests."], "caution": "Some of these results are doubtful; see the notes after them.", "values": {"mean_surface_energy_J_per_m2": null, "ionisation_energy_eV": null, "electron_affinity_eV": null}, "structure": {"cell": {"a": 5.684, "b": 8.253, "c": 4.683}, "sites": [["Cr", "4b", 0.25, 0.1033, 0], ["O", "4a", 0, 0, 0.1158], ["O", "4b", 0.25, 0.1192, 0.6679], ["O", "4b", 0.25, 0.2778, 0.1313]], "relaxed_in": "r²SCAN+rVV10", "starting_structure": "a calculated one from the Materials Project", "slab": {"atoms": 64, "thickness_A": 19.0, "surface_cell": {"a": 5.68, "b": 8.15, "gamma": 90.0}}}, "ground_state": {"method": "r²SCAN+rVV10", "program": "dft", "energy_above_hull_meV_per_atom": 43, "magnetic_order": "none"}, "notes_on_the_results": {"notes": ["As cut, the slab has an electric field inside, from a polar cut or from charge that passes between its sides, and it wasn't relaxed. Another termination of this face needn't have one. Such a field tilts a slab's levels, and makes its energy depend on its thickness. So its figures are unreliable, and none is given as a value."], "on_the_method": {"known_error": "None applies, since it gives no value."}}, "run_times": {"this_property": ["The learned potential PET-OMat, first guess at the structure, which DFT may not use (8 atoms): 11 s on 4 vCPUs (AMD EPYC).", "The learned potential PET-OMat, screening and relaxations of candidate slabs, 5 runs (at most 128 atoms): from 91 s (1 face) to 7.4 min (12 faces) on 16 vCPUs (Intel Xeon), summing to 15 min.", "r²SCAN+rVV10 single point, 7 runs (cell with vacuum): from 11 s (48 atoms, 6 k-points) to 37 s (64 atoms, 15 k-points) on 16 vCPUs (AMD EPYC), summing to 3.1 min.", "r²SCAN+rVV10 single point, 7 runs: from 9 s (8 atoms, 132 k-points) to 36 s (24 atoms, 20 k-points, cell with vacuum) on 4 vCPUs (AMD EPYC), summing to 2.1 min.", "r²SCAN+rVV10 relaxation in a fixed cell, 4 runs (cell with vacuum): from 15 s (24 atoms, 12 k-points, 5 steps) to 50 s (64 atoms, 8 k-points, 7 steps) on 16 vCPUs (AMD EPYC), summing to 2.3 min.", "r²SCAN+rVV10 single point with band energies, 2 runs (cell with vacuum): 46 s (40 atoms, 20 k-points, bands at 28 k-points) and 86 s (64 atoms, 15 k-points, bands at 29 k-points) on 16 vCPUs (AMD EPYC).", "r²SCAN+rVV10 single point with band energies (8 atoms, 90 k-points, bands at 1 k-point): 9 s on 4 vCPUs (AMD EPYC).", "HSE06 single point with band energies (8 atoms, 90 k-points, bands at 2 k-points): 15 s on 16 vCPUs (AMD EPYC).", "HSE06 single point, 2 runs (cell with vacuum): 1.9 min (24 atoms, 9 k-points) and 19 min (48 atoms, 6 k-points) on 16 vCPUs (AMD EPYC).", "Together these used 12 vCPU-hours.", "These runs were for 5 cuts of its faces together."]}}